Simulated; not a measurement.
{"formula": "Cu8SiSe6", "space_group": "Pmn2_1", "property": "self-trapping of a carrier as a small polaron", "of": {"carrier": "electron"}, "method": {"name": "r²SCAN supercell at one k-point, searched from several distortions in PBEsol, with the carrier's self-interaction avoided by taking its energy from an orbital of the distorted, neutral cell and its forces from a run with a twentieth of it", "program": "VASP 6.6.1, with our DFT code for the permittivities", "known_error": "In 34 cases in oxides and halides, of which only three were free holes, it agreed with measurement on whether a carrier traps itself."}, "notes": ["Only a few of the crystal's bonds and sites were distorted, so a trap elsewhere isn't ruled out.", "The remaining notes are on the crystal's structure and ground state.", "r²SCAN puts Cu's and Ag's filled d levels too high, so such a compound's gap is typically 0.6 to 1.1 eV too narrow, and can close."], "caution": "Some of these results are doubtful; see the notes after them.", "values": {"trapping_energy_eV": 0.0}, "structure": {"cell": {"a": 7.23, "b": 7.201, "c": 10.213}, "sites": [["Cu", "2a", 0, 0.0866, 0], ["Cu", "2a", 0, 0.2516, 0.442], ["Cu", "4b", 0.2176, 0.601, 0.8134], ["Cu", "4b", 0.1886, 0.6492, 0.1274], ["Cu", "4b", 0.1868, 0.0032, 0.2069], ["Si", "2a", 0, 0.7547, 0.4762], ["Se", "2a", 0, 0.2838, 0.207], ["Se", "2a", 0, 0.5035, 0.6096], ["Se", "2a", 0, 0.7589, 0.9555], ["Se", "2a", 0, 1.0077, 0.6029], ["Se", "4b", 0.2396, 0.2519, 0.8557]], "relaxed_in": "r²SCAN", "starting_structure": "a measured one from the Crystallography Open Database"}, "ground_state": {"method": "r²SCAN", "program": "our DFT code", "energy_above_hull_meV_per_atom": 74, "magnetic_order": "none"}, "notes_on_the_results": {"notes": ["By its imaginary polar vibration the perfect crystal would distort at 0 K, and these numbers are for the undistorted form.", "The supercell has 60 atoms, and its images lie 10.2 Å apart. In that cell, at one mean-value k-point, away from Γ, VASP relaxed four starting distortions with PBEsol, in which none bound the electron, and then the likeliest of them with r²SCAN. In r²SCAN, at that k-point, the undistorted cell's lowest empty orbital is 61% on Cu and 35% on Se, counting only what lies within spheres about the atoms, which would miss much of it if it is s-like.", "No self-trapped electron was found. From the likeliest starting structure it spread too far to count as localised in both functionals, even when the forces that it exerts on the atoms were artificially increased. So the trapping energy is given as 0. A large polaron, wider than the cell, isn't ruled out.", "A starting distortion around a single atom was calculated for Cu, and for no other element. A lower state may have been missed, since the starting structures covered three of the five sites of Cu."]}, "run_times": {"this_property": ["Our DFT code, r²SCAN single point (30 atoms, 24 k-points): 47 s on 4 vCPUs (AMD EPYC).", "Our DFT code, r²SCAN DFPT Γ-point phonons, permittivity and Born charges with their ground state (30 atoms, 72 k-points, further k-points of its own for the field's response): 12 min on 16 vCPUs (AMD EPYC).", "Our DFT code, r²SCAN DFPT Γ-point phonons with their ground state (30 atoms, 280 k-points): 26 min on 16 vCPUs (AMD EPYC)."]}}